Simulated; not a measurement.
{"formula": "Sr4PdGa3", "space_group": "Pmm2", "property": "electric field gradients and quadrupole couplings", "method": {"name": "r²SCAN", "program": "our DFT code", "known_error": "In our tests on 74 crystals, 83 quadrupole couplings of various elements lay typically 10% from the measured ones, and within 25% four times in five, though small ones can be far off."}, "notes": ["The gradients are for atoms at rest. Vzz is the tensor's principal value of largest size. A coupling is the size of eQVzz/h, for the isotope's tabulated quadrupole moment Q (Stone, IAEA, INDC(NDS)-0833, 2021). A site's number counts its element's sites in the structure's order.", "The gradient at Pd is what is left of large parts that cancel. In our repeats of gradients over 0.3 × 10²¹ V/m² that passed our other checks, our DFT code's and VASP's sizes differed by over a quarter at 3 of 36 sites of Pd and 12 of 55 of Pt."], "caution": "Some of these results are doubtful; see the notes after them.", "structure": {"cell": {"a": 4.441, "b": 4.761, "c": 11.481}, "sites": [["Sr", "1a", 0, 0, 0], ["Sr", "1b", 0, 0.5, 0.4927], ["Sr", "1c", 0.5, 0, 0.7133], ["Sr", "1d", 0.5, 0.5, 0.2105], ["Pd", "1a", 0, 0, 0.2996], ["Ga", "1b", 0, 0.5, 0.7953], ["Ga", "1c", 0.5, 0, 0.4044], ["Ga", "1d", 0.5, 0.5, 0.9154]], "relaxed_in": "r²SCAN", "starting_structure": "a calculated one from the Alexandria database"}, "values": {"sites": {"Sr1": {"Vzz_1e21_V_per_m2": 2.38, "asymmetry": 0.47, "isotope": "87Sr", "quadrupole_coupling_size_MHz": 17.5, "highest_NQR_line_MHz": 2.87}, "Sr2": {"Vzz_1e21_V_per_m2": -1.06, "asymmetry": 0.74, "isotope": "87Sr", "quadrupole_coupling_size_MHz": 7.85, "highest_NQR_line_MHz": 1.25}, "Sr3": {"Vzz_1e21_V_per_m2": 1.78, "asymmetry": 0.32, "isotope": "87Sr", "quadrupole_coupling_size_MHz": 13.1, "highest_NQR_line_MHz": 2.17}, "Sr4": {"Vzz_1e21_V_per_m2": 4.99, "asymmetry": 0.66, "isotope": "87Sr", "quadrupole_coupling_size_MHz": 36.8, "highest_NQR_line_MHz": 5.91}, "Pd": {"Vzz_1e21_V_per_m2": -7.46, "asymmetry": 0.29, "isotope": "105Pd", "quadrupole_coupling_size_MHz": 119, "highest_NQR_line_MHz": 35.1}, "Ga1": {"Vzz_1e21_V_per_m2": -2.75, "asymmetry": 0.38, "Vzz_axis": "along a", "isotope": "69Ga", "quadrupole_coupling_size_MHz": 11.4, "highest_NQR_line_MHz": 5.82}, "Ga2": {"Vzz_1e21_V_per_m2": 4.33, "asymmetry": 0.17, "Vzz_axis": "along b", "isotope": "69Ga", "quadrupole_coupling_size_MHz": 17.9, "highest_NQR_line_MHz": 9.0}, "Ga3": {"Vzz_1e21_V_per_m2": -2.13, "asymmetry": 0.58, "Vzz_axis": "along a", "isotope": "69Ga", "quadrupole_coupling_size_MHz": 8.81, "highest_NQR_line_MHz": 4.65}}}, "ground_state": {"method": "r²SCAN", "program": "our DFT code", "energy_above_hull_meV_per_atom": 21, "magnetic_order": "none"}, "notes_on_the_results": {"notes": ["At Ga3, a coarser mesh of k-points changes the gradient by 6%.", "By Löwdin's projections, Ga1's p orbital along the axis of Vzz holds 0.75 electrons, and the two across it 0.81 each on average; Ga2's p orbital along the axis of Vzz holds 0.79 electrons, and the two across it 0.82 each on average; Ga3's p orbital along the axis of Vzz holds 0.75 electrons, and the two across it 0.83 each on average. These counts move charge from anions to cations, so they compare only between sites with like neighbours, and to about 0.03 electron. In our tests an imbalance of under 0.2 electron followed the gradient poorly.", "At Sr1, Sr2, Sr3, Sr4 and Pd, a coarser mesh of k-points may change the gradient by up to a quarter, or by 0.04 × 10²¹ V/m² where it is small."]}, "run_times": {"this_property": ["Our DFT code, r²SCAN single point with electric field gradients, 2 runs (8 atoms): 21 s (792 k-points) and 33 s (1,560 k-points) on 16 vCPUs (AMD EPYC).", "Our DFT code, r²SCAN single point (8 atoms, 384 k-points): 45 s on 4 vCPUs (AMD EPYC).", "Together these used 17 vCPU-minutes."]}}